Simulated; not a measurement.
{"formula": "Sc4AgAuGa2", "space_group": "R-3m", "property": "relaxed structure and formation energy", "method": {"name": "r²SCAN", "program": "dft", "known_error": "On alloys and other crystals with few anions or none in our tests, it missed measured formation enthalpies by 0.05 eV per atom and volumes by 1.5% on average. Its competing phases and elements may have used any of our builds. Put on one zero, their energies agreed within 0.13 meV per atom in nine of ten, but about one magnetic run in fifty ended in another state."}, "notes": ["A learned potential took the relaxation's first steps, and DFT finished it. No distortion of lower symmetry was looked for, except any that an order of spins or orbitals brings, so the crystal may be unstable against one.", "The values with spin–orbit coupling rest on a further run, with no atom moved. All the others leave it out.", "The hull is built from a list of measured and predicted phases of these elements, in the same method. Most of those were relaxed by a learned potential and then loosely by DFT, which in a few left the potential's cell as it was.", "In our tests the cohesive energies of 22 transition metals missed by 0.4 eV per atom on average, and a compound carries its elements' errors in proportion.", "The states at the Fermi level are averaged over about 0.1 eV.", "A label such as Sc1 counts that element's sites, in the structure's order.", "The formation energy is relative to hcp Sc (ferromagnetic in r²SCAN, unlike the real metal; the moments lower that metal by about 40 meV per Sc atom), fcc Ag, fcc Au and α-Ga.", "Our list of phases has no other structure of this formula, so none was compared."], "values": {"formation_energy_eV_per_atom": -0.625, "energy_above_hull_meV_per_atom": 16, "cohesive_energy_eV_per_atom": 4.14, "band_gap_eV": 0.0, "states_at_fermi_level_per_eV_per_atom": 0.53, "unenhanced_sommerfeld_coefficient_mJ_per_K2_per_mol_of_atoms": 1.25, "density_g_per_cm3": 6.7, "volume_Å3_per_atom": 19.33, "magnetic_order": "none", "formation_energy_with_spin_orbit_eV_per_atom": -0.634, "band_gap_with_spin_orbit_eV": 0.0, "states_at_fermi_level_with_spin_orbit_per_eV_per_atom": 0.54, "dimensions_of_bonding": 3, "is_polar": false, "nearest_neighbours_Å": {"Sc–Au": 2.89, "Sc–Ga": 2.89, "Sc–Ag": 2.94}, "neighbours": {"Sc1": "3 Au at 2.92 Å, 1 Ag at 2.97 Å, 4 Ga at 2.97 Å and 6 Sc (3 at 3.34 and 3 at 3.38 Å)", "Sc2": "1 Au at 2.89 Å, 4 Ga at 2.89 Å, 3 Ag at 2.94 Å and 6 Sc (3 at 3.38 and 3 at 3.43 Å)", "Ag": "8 Sc (6 at 2.94 and 2 at 2.97 Å) and 6 Ga at 3.33 Å", "Au": "8 Sc (2 at 2.89 and 6 at 2.92 Å) and 6 Ga at 3.43 Å", "Ga": "8 Sc (4 at 2.89 and 4 at 2.97 Å), 3 Ag at 3.33 Å and 3 Au at 3.43 Å"}, "lowest_mixture_of_other_formulas": [{"formula": "Sc3Ga2", "space_group": "I4/mcm", "share_of_atoms": 0.312, "formation_energy_eV_per_atom": -0.643, "structure_is_from": "the Materials Project"}, {"formula": "ScGa", "space_group": "Cmcm", "share_of_atoms": 0.25, "formation_energy_eV_per_atom": -0.683, "structure_is_from": "the Materials Project"}, {"formula": "ScAu", "space_group": "Cmcm", "share_of_atoms": 0.25, "formation_energy_eV_per_atom": -0.86, "structure_is_by_analogy": true}, {"formula": "ScAg2", "space_group": "I4/mmm", "share_of_atoms": 0.188, "formation_energy_eV_per_atom": -0.292, "structure_is_from": "the Materials Project"}], "energy_above_that_mixture_meV_per_atom": 16}, "structure": {"cell": {"a": 4.782, "c": 23.433}, "sites": [["Sc", "6c", 0, 0, 0.1266], ["Sc", "6c", 0, 0, 0.3769], ["Ag", "3a", 0, 0, 0], ["Au", "3b", 0, 0, 0.5], ["Ga", "6c", 0, 0, 0.2535]], "relaxed_in": "r²SCAN", "before_relaxation": {"source": "a calculated one from the Alexandria database", "space_group": "R-3m", "cell": {"a": 4.808, "c": 23.553}, "sites": [["Sc", "6c", 0, 0, 0.1263], ["Sc", "6c", 0, 0, 0.3766], ["Ag", "3a", 0, 0, 0], ["Au", "3b", 0, 0, 0.5], ["Ga", "6c", 0, 0, 0.2531]]}}, "notes_on_the_results": {"notes": ["The ScAu in the mixture lies 5 meV per atom below a measured form, which is in space group Pm-3m (COD 1510291).", "No lower state came from starting with parallel or opposed spins."]}, "run_times": {"relaxation_and_ground_state": ["The learned potential PET-MAD, first guess at the structure, which DFT may not use (8 atoms): 18 s on 4 vCPUs (AMD EPYC).", "r²SCAN single point, 11 runs: from 6 s (8 atoms, 242 k-points, light settings) to 28 s (16 atoms, 121 k-points, spin-polarised, light settings) on 4 vCPUs (AMD EPYC), summing to 2.8 min.", "r²SCAN relaxation (8 atoms, 256 k-points, 5 steps): 25 s on 4 vCPUs (AMD EPYC).", "r²SCAN single point with band energies (8 atoms, 256 k-points, bands at 154 k-points): 19 s on 4 vCPUs (AMD EPYC).", "r²SCAN single point with density of states (8 atoms, 108 k-points, 864-point k-mesh for the density of states): 13 s on 4 vCPUs (AMD EPYC).", "r²SCAN+SOC single point with density of states (8 atoms, 108 k-points, 864-point k-mesh for the density of states): 19 s on 16 vCPUs (AMD EPYC).", "Together these used 21 vCPU-minutes."]}}